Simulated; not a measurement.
{"reaction": "Pt(C2H4)(CO)3 → Pt(CO)3 + C2H4", "what": "Loss of C2H4 from tricarbonyl(ethylene)platinum as a neutral molecule, in the gas", "ligands": {"C2H4": "ethylene", "CO": "carbonyl"}, "about": "Each species is calculated as one uncharged molecule in vacuum, in its lowest form found, whatever its form in a real solid, liquid or vapour. Molecules are chosen to fill series, and some have never been made.", "series": ["Loss of L from Pt(CO)3L as a neutral molecule, in the gas"], "method": {"program": "The DFT code, in Gaussian basis sets, with all electrons and scalar relativity (X2C).", "structures": "Shapes, conformers and spins were searched with the learned potential OrbMol-v2. The lowest few of each spin were then relaxed in PBE0-D3(BJ), which also gave the harmonic vibrations. That used x2c-TZVPPall on C and H, and the energies' basis on other atoms.", "energies": "Single points on those structures, each with a search for lower electronic states, in x2c-TZVPPall (quadruple zeta from K on) with added diffuse functions, and with no counterpoise correction. Open shells are unrestricted, and so is a singlet where that lowers it. Each species has the spin that is lowest in ωB97M-V, which is the main method. ωB97M(2) is a double hybrid.", "CCSD(T)": "On restricted Hartree–Fock orbitals, in x2c-TZVPPall, plus MP2's change on going to x2c-QZVPPall with added diffuse functions. Hf to Hg instead have cc-pwCVTZ-PP and cc-pwCVQZ-PP, with core potentials. The valence is correlated, with any shells just under it, and the rest is frozen. It isn't extrapolated to a complete basis.", "thermal_terms": "An ideal gas at 1 bar, of rigid rotors with PBE0-D3(BJ)'s unscaled harmonic vibrations. The entropy of modes under about 100 cm⁻¹ is damped by Grimme's formula. Only one conformer counts, so entropies and free energies of floppy molecules are rough. All the methods share these terms, and the spin–orbit shift.", "charges_and_bond_orders": "Intrinsic charges and spin populations come from the DFT code's own form of intrinsic atomic orbitals, and bond orders are Wiberg–Mayer indices in similar orbitals.", "spin_orbit_coupling": "Its shift is that of self-consistent two-component PBE0, in a triple-zeta basis with spin–orbit core potentials on heavy atoms. A light degenerate radical has its first-order lowering instead, and a free F, Cl or Br atom has its hydride's shift plus that lowering (an atom's from the DFT code's built-in PBE atom)."}, "check_against_measurements": "This reaction counts as unchecked, as the check had too few cases like it. On 25 measured binding enthalpies of neutral ligands (mostly CO on transition metals, and amines and ethers on group 13), ωB97M-V is off by a mean of 13 kJ/mol (12%), and misses the marks that were set beforehand.", "check_of_the_search": "Of 139 random reactions that were searched again, with 2.5 times the effort and other random starts, 0 of 263 species and 2 of 32 saddles came out over 4 kJ/mol lower. The largest fall in a barrier was 41 kJ/mol (13%). The reaction enthalpies moved by a mean of 0.1 kJ/mol (0.04%). That leaves out 1 whose repeat hadn't ended.", "products_less_reactants": {"enthalpy_at_298_K_kJ_per_mol": {"ωB97M-V": 26.6, "PBE0-D3(BJ)": 32.7, "r²SCAN-D4": 34.5, "ωB97M(2)": 39.0, "CCSD(T)": 25.6}, "agreement": "The 5 values agree on its sign. They span 13 kJ/mol, or 50% of ωB97M-V's.", "its_parts_kJ_per_mol": {"ωB97M-V electronic energy": 32.0, "spin–orbit shift": 0.9, "PBE0-D3(BJ) zero-point energy": -7.5, "heating to 298 K": 1.3}, "PBE0-D3(BJ)_entropy_at_298_K_J_per_mol_K": 138, "ωB97M-V_Gibbs_energy_at_1_bar_kJ_per_mol": {"298 K": -15, "500 K": -44, "700 K": -73}, "D3(BJ)_dispersion's_part_of_PBE0's_value_kJ_per_mol": 13.6}, "the_broken_bond_in_PBE0-D3(BJ)": {"ligand": "C2H4", "binds": "by 2 of its 2 possible donor atoms", "distances_Å": {"Pt–C": [2.317, 2.317]}, "sum_of_those_bonds'_orders": 0.54, "ligand's_intrinsic_charge_e": -0.13, "ligand's_Bader_charge_e": 0.05, "electronic_energy_to_part_the_unrelaxed_fragments_kJ_per_mol": 119, "their_relaxation_afterwards_kJ_per_mol": {"the rest": -60, "the ligand": -21}}, "ceilings_on_the_rate": {"method": "A rough ceiling, as no path was searched: the equilibrium constant, times the rate at which the two products would rejoin if every collision of hard spheres 5 Å across did so, and at most kT/h. A barrier to rejoining, a change of spin or the need to line up makes the real rate lower, perhaps by powers of ten. It's the forward rate alone, in the high-pressure limit, so a small molecule at a reactor's pressure can be far slower, and a surface far faster. The rates aren't checked against measurements, and an error of 10 kJ/mol changes one 8-fold at 300 °C. The methods share their entropies, whose error can be tenfold too, and isn't in the spread.", "200 °C": {"log10_of_the_rate_per_s": {"ωB97M-V": 13.0, "PBE0-D3(BJ)": 13.0, "r²SCAN-D4": 13.0, "ωB97M(2)": 12.9, "CCSD(T)": 13.0}, "spread_across_methods_in_powers_of_ten": 0.0, "at the cap that kT/h sets": ["ωB97M-V", "PBE0-D3(BJ)", "r²SCAN-D4", "CCSD(T)"]}, "300 °C": "In every method it's at the cap that kT/h sets, 10^13.1 per s, so the energies don't limit it.", "400 °C": "In every method it's at the cap that kT/h sets, 10^13.1 per s, so the energies don't limit it."}, "species": [{"species": "Pt(C2H4)(CO)3", "name": "tricarbonyl(ethylene)platinum", "formula": "C5H4O3Pt", "spin": "singlet", "starts_relaxed": {"by the learned potential": 24, "by DFT, until clearly higher": 1}, "in_PBE0-D3(BJ)": {"bonds_to_the_centre": [{"ligand": "C2H4", "count": 1, "binds": "by 2 of its 2 possible donor atoms", "distances_Å": {"Pt–C": [2.317, 2.317]}, "sum_of_those_bonds'_orders": 0.54, "ligand's_intrinsic_charge_e": -0.13}, {"ligand": "CO", "count": 2, "distances_Å": {"Pt–C": 1.922}, "bond_order": 0.76, "relaxed_force_constant_N_per_m": 253, "ligand's_intrinsic_charge_e": -0.22}, {"ligand": "CO", "count": 1, "distances_Å": {"Pt–C": 1.949}, "bond_order": 0.71, "relaxed_force_constant_N_per_m": 195, "ligand's_intrinsic_charge_e": -0.24}], "angles_degrees": {"C–Pt–C": [108, 114, 115], "C–Pt–C2H4": [100, 109, 110]}, "centre's_charge_e": {"intrinsic": 0.81, "Bader": 0.3}, "dipole_moment_D": 2.35, "highest_filled_level_eV": -7.02, "orbital_gap_eV": 6.07, "zero_point_energy_kJ_per_mol": 203.0, "entropy_at_298_K_J_per_mol_K": 450, "strongest_harmonic_infrared_bands_[cm⁻¹,km/mol]": [[321, 31], [354, 50], [502, 22], [2117, 2214], [2166, 297]], "atoms_Å": "Pt 0.000 0.000 0.000; C 2.130 -0.873 0.259; C 2.030 0.216 1.097; H 2.000 -1.875 0.644; H 2.621 -0.788 -0.701; H 1.817 0.080 2.149; H 2.438 1.176 0.810; C -1.023 0.861 1.380; O -1.656 1.359 2.183; C 0.313 1.125 -1.561; O 0.423 1.783 -2.481; C -0.823 -1.694 -0.386; O -1.343 -2.682 -0.608"}}, {"species": "Pt(CO)3", "name": "tricarbonylplatinum", "formula": "C3O3Pt", "spin": "singlet", "starts_relaxed": {"by the learned potential": 16, "by DFT, until clearly higher": 4}, "in_PBE0-D3(BJ)": {"bonds_to_the_centre": [{"ligand": "CO", "count": 3, "distances_Å": {"Pt–C": 1.922}, "bond_order": 0.76, "relaxed_force_constant_N_per_m": 251, "ligand's_intrinsic_charge_e": -0.17}], "angles_degrees": {"C–Pt–C": [120]}, "centre's_charge_e": {"intrinsic": 0.5, "Bader": 0.29}, "dipole_moment_D": 0.0, "highest_filled_level_eV": -7.8, "orbital_gap_eV": 4.86, "zero_point_energy_kJ_per_mol": 61.3, "entropy_at_298_K_J_per_mol_K": 369, "strongest_harmonic_infrared_bands_[cm⁻¹,km/mol]": [[377, 198], [469, 6], [523, 27], [2130, 2615]], "atoms_Å": "Pt 0.000 0.000 0.000; C 0.882 -1.120 -1.288; O 1.405 -1.782 -2.048; C 0.048 1.911 -0.196; O 0.077 3.040 -0.310; C -0.927 -0.791 1.485; O -1.476 -1.261 2.361"}}, {"species": "C2H4", "name": "ethylene", "formula": "C2H4", "smiles": "C=C", "spin": "singlet"}], "run_times": ["search over shapes, conformers and spins, with the learned potential OrbMol-v2, 3 runs (6 to 13 atoms): 14 to 77 s each on 4 vCPUs (AMD EPYC).", "PBE0-D3(BJ) relaxations and vibrations, in the DFT code (13 atoms): 358 s on 8 vCPUs (AMD EPYC).", "single points in four functionals, with PBE0's charges and bond orders, in the DFT code (13 atoms): 149 s on 8 vCPUs (AMD EPYC).", "PBE0-D3(BJ) relaxations and vibrations, in the DFT code, 2 runs (6 to 7 atoms): 10 to 726 s each on 4 vCPUs (AMD EPYC).", "single points in four functionals, with PBE0's charges and bond orders, in the DFT code, 2 runs (6 to 7 atoms): 17 to 111 s each on 4 vCPUs (AMD EPYC).", "PBE0 single points without and with spin–orbit coupling, in the DFT code (13 atoms): 12 s on 8 vCPUs (AMD EPYC).", "CCSD(T) in a triple-zeta basis, and MP2 in a quadruple-zeta one, in the DFT code, 2 runs (7 to 13 atoms): 72 to 419 s each on 16 vCPUs (AMD EPYC).", "PBE0 single points without and with spin–orbit coupling, in the DFT code, 2 runs (6 to 7 atoms): 3 to 13 s each on 4 vCPUs (AMD EPYC).", "CCSD(T) in a triple-zeta basis, and MP2 in a quadruple-zeta one, in the DFT code (6 atoms): 5 s on 4 vCPUs (AMD EPYC).", "PBE0-D3(BJ) single points of the two unrelaxed fragments, in the DFT code (7 atoms): 8 s on 4 vCPUs (AMD EPYC)."]}